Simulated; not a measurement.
{"formula": "C10H12N2", "space_group": "P2_1/c", "property": "Bader charges", "method": {"name": "r²SCAN+rVV10, with Bader's analysis of the density", "program": "our DFT code", "known_error": "In our tests on over 100 crystals, our DFT code's and VASP's mean charges of an element differed by 0.01 e in the median, and by about 0.3 e at most, in perchlorates, where our DFT code's match a calculation with all the electrons."}, "notes": ["Sites are numbered by element in the order of the structure's list, and are given only where an element's atoms differ by 0.05 e or more.", "A Bader charge is not an oxidation state: in a salt it's usually smaller, and in an alloy it also counts how the atoms share the space.", "Our own script averages the atoms' charges, and gives any maximum of the density on a bond between two like atoms of a non-metal or metalloid to those atoms.", "The remaining notes are on the crystal's structure and ground state.", "In a crystal of molecules, the gap in r²SCAN+rVV10 was typically 35 to 45% narrower than by G₀W₀ in our tests."], "values": {"mean_charges_e": {"C": 0.13, "H": 0.12, "N": -1.34}, "charges_of_unlike_sites_e": {"C1": -0.08, "C2": -0.07, "C3": 0.39, "C4": 0.35, "C5": 0.04, "H1": 0.08, "H2": 0.05, "H3": 0.02, "H4": 0.01, "H5": 0.07, "H6": 0.47}, "mean_basin_volumes_Å3": {"C": 10.4, "H": 5.8, "N": 13.4}}, "structure": {"cell": {"a": 4.99, "b": 7.231, "c": 11.174, "beta": 96.61}, "sites": [["C", "4e", 0.1362, 0.0794, 0.1491], ["C", "4e", 0.0974, 0.1068, 0.2719], ["C", "4e", 0.2984, 0.0108, 0.3417], ["C", "4e", 0.3613, 0.5314, 0.6478], ["C", "4e", 0.3512, 0.5124, 0.9748], ["H", "4e", 0.059, 0.6881, 0.1941], ["H", "4e", 0.0129, 0.1322, 0.0709], ["H", "4e", 0.2265, 0.0878, 0.5164], ["H", "4e", 0.2847, 0.6492, 1.002], ["H", "4e", 0.4631, 0.5847, 0.5751], ["H", "4e", 0.3844, 0.156, 0.7121], ["N", "4e", 0.4553, 0.572, 0.7643]], "relaxed_in": "r²SCAN+rVV10", "starting_structure": "a measured one from the Crystallography Open Database"}, "ground_state": {"method": "r²SCAN+rVV10", "program": "our DFT code", "energy_above_hull_meV_per_atom": 151, "magnetic_order": "none"}, "notes_on_the_results": {"notes": ["The remaining notes are on the crystal's structure and ground state.", "Its volume ends 10% smaller than in the measured structure from which it began. The calculation leaves out thermal and zero-point expansion."]}, "run_times": {"this_property": ["Our DFT code, r²SCAN+rVV10 single point with Bader charges (48 atoms, 108 k-points): 26 s on 16 vCPUs (Intel Xeon)."]}}